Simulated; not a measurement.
{"formula": "BaMoO4", "space_group": "I4_1/a", "property": "Seebeck coefficient against doping and temperature", "of": {"carriers": "holes"}, "method": {"name": "Boltzmann equation at a constant relaxation time, on r²SCAN's bands with spin–orbit coupling", "program": "The DFT code and BoltzTraP2 26.3.1", "known_error": "In our only tests with gaps over 1 eV in r²SCAN, on three oxides and TiCoSb, whose gaps reach 2.2 eV, it fell short of all 14 measured coefficients, typically by a third."}, "notes": ["BoltzTraP2 interpolated the bands from 89 k-points that symmetry leaves distinct, and misses further points near the edges by about 2 meV.", "Each mass is that of one parabolic band with as many holes and the same conductivity or Seebeck coefficient.", "The values without an axis are for grains of all orientations side by side.", "While one sign of carrier conducts, the coefficient depends on how the relaxation time changes with energy, and not on its length. The second set of values has scattering in proportion to the density of states, which in doped crystals missed measurements by more, nearly always falling short, and sometimes had the wrong sign.", "Doping only moves the Fermi level in the static crystal's bands, which is crude at 10²¹ per cm³. Phonon drag and polarons are left out, and whether the crystal can be so doped or so heated isn't calculated.", "The remaining notes are on the crystal's structure and ground state.", "In a wide-gap oxide of Ti, V, Nb, Ta, Mo or W, the gap in r²SCAN is typically 0 to 15% below the measured edge of absorption, by our tests."], "caution": "Some of these results are doubtful; see the notes after them.", "structure": {"origin_choice": 2, "cell": {"a": 5.615, "c": 12.761}, "sites": [["Ba", "4a", 0, 0.25, 0.125], ["Mo", "4b", 0, 0.25, 0.625], ["O", "16f", 0.1209, 0.0177, 0.7025]], "relaxed_in": "r²SCAN", "starting_structure": "a measured one from the Crystallography Open Database"}, "values": {"net_doping_per_cm3": [1e+18, 1e+19, 1e+20, 1e+21], "seebeck_coefficient_microvolt_per_K": {"300 K": [775, 576, 379, 188], "600 K": [837, 638, 440, 242], "900 K": [871, 672, 474, 276]}, "seebeck_coefficient_with_scattering_by_density_of_states_microvolt_per_K": {"300 K": [692, 495, 301, 132], "600 K": [793, 594, 397, 204], "900 K": [841, 643, 445, 248]}, "seebeck_coefficient_by_axis_microvolt_per_K": {"a": {"300 K": [775, 577, 380, 189], "600 K": [836, 638, 440, 241], "900 K": [867, 669, 470, 272]}, "c": {"300 K": [772, 574, 376, 181], "600 K": [840, 642, 444, 247], "900 K": [887, 689, 491, 294]}}, "conductivity_over_relaxation_time_1e18_per_ohm_m_s": {"300 K": [0.0058, 0.058, 0.58, 5.5], "600 K": [0.0041, 0.041, 0.41, 3.9], "900 K": [0.0031, 0.031, 0.31, 3.0]}, "conductivity_over_relaxation_time_by_axis_1e18_per_ohm_m_s": {"a": {"300 K": [0.0073, 0.073, 0.72, 6.9], "600 K": [0.0052, 0.052, 0.52, 4.9], "900 K": [0.0038, 0.038, 0.38, 3.7]}, "c": {"300 K": [0.0029, 0.029, 0.29, 2.8], "600 K": [0.0021, 0.02, 0.2, 1.9], "900 K": [0.0016, 0.016, 0.16, 1.5]}}, "fermi_level_below_the_valence_band_top_eV": {"300 K": [-0.16, -0.1, -0.04, 0.03], "600 K": [-0.39, -0.27, -0.15, -0.03], "900 K": [-0.64, -0.46, -0.28, -0.1]}, "conductivity_mass_in_electron_masses": {"300 K": [4.8, 4.8, 4.9, 5.1], "600 K": [6.8, 6.8, 6.8, 7.2], "900 K": [9.1, 9.1, 9.2, 9.5]}, "seebeck_mass_in_electron_masses": {"300 K": [8.8, 8.8, 8.8, 8.6], "600 K": [7.1, 7.1, 7.1, 6.9], "900 K": [6.2, 6.2, 6.2, 6.0]}, "highest_power_factor_over_relaxation_time_1e10_W_per_m_K2_s": {"300 K": 20, "600 K": 23, "900 K": 22}, "doping_at_that_power_factor_per_cm3": {"300 K": 1e+21, "600 K": 1e+21, "900 K": 1e+21}, "seebeck_coefficient_at_that_power_factor_microvolt_per_K": {"300 K": 188, "600 K": 242, "900 K": 276}, "gap_of_these_bands_eV": 4.5}, "ground_state": {"method": "r²SCAN", "program": "dft", "energy_above_hull_meV_per_atom": 0, "magnetic_order": "none"}, "notes_on_the_results": {"notes": ["The bands have a gap of 4.50 eV, against a gap of 4.51 eV without spin–orbit coupling.", "Within 0.3 eV of their top, the valence bands have maxima at Γ (one valley), at Γ (one valley, 0.02 eV lower), at a point near k = (0.17, 0.53, 0) (4 valleys, 0.15 eV lower), at a point near k = (0.17, 0, 1) (one valley, 0.18 eV lower) and further off at other points. Here k is in the reciprocal axes of the conventional cell. Valleys with a barrier of under 15 meV between them count as one.", "The highest power factor is sought among the dopings of 10¹⁷ to 10²¹ per cm³ that give the coefficient the carriers' own sign, and leave the Fermi level within 0.5 eV of the gap. At 300, 600 and 900 K it is still rising at one of those limits.", "The remaining notes are on the crystal's structure and ground state.", "Learned potentials relaxed some other structures of this formula and put them higher, and DFT didn't calculate them, so one may still be lower."]}, "run_times": {"this_property": ["r²SCAN+SOC single point with band energies, 2 runs (12 atoms, 4×4×4 k-mesh): 31 s (bands at 83 k-points) and 36 s (bands at 34 k-points) on 16 vCPUs (AMD EPYC).", "BoltzTraP2, band interpolation and Boltzmann transport (12 atoms, 15 bands, 89 irreducible k-points): 5 s on 4 vCPUs (Intel Xeon).", "BoltzTraP2, band interpolation and search for valleys (12 atoms, 15 bands, 89 irreducible k-points): 2 s on 4 vCPUs (Intel Xeon).", "Together these used 18 vCPU-minutes."]}}